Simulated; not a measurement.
{"formula": "Cr2CoRu", "space_group": "Pmmm", "property": "plasma frequency and Fermi velocity", "method": {"name": "r²SCAN", "program": "The DFT code and BoltzTraP2 26.3.1", "known_error": "In our tests on 28 metals, its plasma frequencies missed the measured ones by 13% in the median and were mostly too high, most of all in the magnets Fe and FeSn, at 1.7 and 2.6 times the measured."}, "notes": ["BoltzTraP2 interpolated the bands from 612 irreducible k-points. The sums over the Fermi surface are at 300 K, without spin–orbit coupling. The plasma frequency is Drude's, unscreened. All electrons are taken to have one mean free path λ, which isn't calculated. Correlations that make electrons heavier are left out.", "These are the figures of the magnetic order that is given, and can change much with that order.", "The remaining notes are on the crystal's structure and ground state.", "r²SCAN puts the magnetic metals Cr, Fe and Co too low in energy beside many of their compounds, so one that has been made can seem unstable, most of all where that element is among its competing phases.", "r²SCAN can give a metal moments that are too large, or that the real one lacks, and can choose the wrong order.", "r²SCAN's large moments on Cr made several metals' volumes over 5% too large in our tests."], "caution": "The crystal's structure or ground state is in some doubt; see the notes after the results.", "structure": {"cell": {"a": 2.965, "b": 4.102, "c": 4.209}, "sites": [["Cr", "1a", 0, 0, 0], ["Cr", "1f", 0.5, 0.5, 0], ["Co", "1d", 0.5, 0, 0.5], ["Ru", "1g", 0, 0.5, 0.5]], "relaxed_in": "r²SCAN", "starting_structure": "a calculated one from the Alexandria database"}, "values": {"plasma_frequency_eV": 4.74, "rms_fermi_velocity_1e5_m_per_s": 2.95, "resistivity_times_mean_free_path_1e-16_ohm_m2": 7.34, "lowest_plasma_frequency_eV": 4.29, "highest_plasma_frequency_eV": 5.07, "resistivity_times_mean_free_path_along_best_axis_1e-16_ohm_m2": 6.68, "resistivity_times_mean_free_path_along_worst_axis_1e-16_ohm_m2": 9.01, "spin_polarisation_of_current_percent": -10}, "ground_state": {"method": "r²SCAN", "program": "dft", "energy_above_hull_meV_per_atom": 159, "magnetic_order": "ferrimagnetic", "kind_of_order_is_decided_in_this_method": false}, "notes_on_the_results": {"notes": ["The plasma frequency is 5.07 eV along b, 4.83 along a and 4.29 along c, with a root mean square of 4.74.", "The resistivity times λ is 6.68 × 10⁻¹⁶ Ω m² along a, 6.76 along b and 9.01 along c, with a harmonic mean of 7.34.", "The mean plasma frequency is 3.17 eV for the majority spin and 3.52 eV for the minority spin, which add in squares. In these sums the two spins have 0.66 and 0.61 states per eV and atom, with root-mean-square velocities of 2.73 and 3.17 × 10⁵ m/s. With one relaxation time, the current's spin polarisation is 10%, in favour of the minority spin.", "The remaining notes are on the crystal's structure and ground state.", "The crystal's relaxation moved far from the starting structure.", "The crystal's relaxation began in space group P4/mmm with 4 atoms in the primitive cell, and didn't keep that symmetry.", "The magnetic order is undecided, since the runs disagree on how the lowest states rank.", "The ground state leaves out spin–orbit coupling, which is strong on Ru, and can change or remove the moments, and with them the order and any gap."]}, "run_times": {"this_property": ["r²SCAN single point with band energies, 3 runs (4 atoms, 3,872 k-points, spin-polarised): from 19 s (bands at 245 k-points) to 23 s (bands at 612 k-points) on 16 vCPUs (Intel Xeon), summing to 62 s.", "BoltzTraP2, band interpolation and Boltzmann transport, 2 runs (4 atoms, 14 bands): 15 s (245 irreducible k-points) and 20 s (612 irreducible k-points) on 4 vCPUs (AMD EPYC).", "Together these used 19 vCPU-minutes."]}}